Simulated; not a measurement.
{"formula": "YbS", "space_group": "Fm-3m", "property": "the elastic constants, and the bulk, shear and Young's moduli", "method": {"name": "small strains, starting from the crystal as relaxed in RPBE", "program": "our DFT code", "run_in": "RPBE", "as_run": ["Our DFT code strained the relaxed crystal, in RPBE."], "in_general": "The cell is strained slightly along each independent direction, its atoms are relaxed, and the elastic constants are read from the stresses, in the ground state's own method and magnetic order. The moduli are Hill's means for a dense polycrystal at 0 K. They say how a perfect crystal gives at first, and nothing of when it yields or breaks. Our DFT code, VASP or ABINIT gives the forces and stresses, and our own scripts fit the constants to them. Outside our DFT code they also relax the atoms, and they correct VASP's stress for its cutoff."}, "notes": ["Our DFT code strained the relaxed crystal, in RPBE."], "values": {"bulk_modulus_in_GPa": 53, "shear_modulus_in_GPa": 45, "Young's_modulus_in_GPa": 105}, "structure": {"cell": {"a": 5.673}, "sites": [["Yb", "4a", 0, 0, 0], ["S", "4b", 0.5, 0.5, 0.5]], "relaxed_in": "RPBE", "starting_structure": "a measured one from the Crystallography Open Database"}, "notes_on_the_results": {"notes": ["Elastic constants in GPa (atoms relaxed under strains of about 2%): C₁₁ = 135, C₁₂ = 11.3, C₄₄ = 36.1.", "A polycrystal, by Hill's mean: bulk modulus 52.5 GPa, shear modulus 44.8 GPa, Young's modulus 105 GPa, Poisson's ratio 0.17."]}, "run_times": {"this_calculation": ["Our DFT code, RPBE relaxation in a fixed cell for the elastic constants, 2 runs (2 atoms, 20×20×20 k-mesh, 1 step): 7 to 8 s each on 16 vCPUs (Intel Xeon)."]}}